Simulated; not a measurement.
{"what": "the As 3d, Si 2p and O 1s XPS lines at a defect", "defect": "a dangling bond on Si, backed by two Si and one O", "passivant": "As in place of the Si", "place": "0.6 Å into the Si from interface 1, the upper (001) face of Si under SiO₂", "stack": "HfO₂/SiO₂ on Si(001)", "series": ["XPS lines: one dangling bond's passivants (at H102, a dangling bond on Si, backed by two Si and one O) in a stack of HfO₂/SiO₂ on Si(001), by the passivant"], "model": "The clean cell has 289 atoms and is 10.9 × 10.9 Å in the plane. It repeats 16 Å of Si, 6 Å of amorphous SiO₂, 10 Å of amorphous HfO₂ and 6 Å of amorphous SiO₂, with no vacuum. The cell is a periodic stack of 16 Å of Si(001), at its own r²SCAN lattice in the plane, and 10 Å of amorphous HfO₂, of about 9.5 g/cm³, with 6 Å of amorphous SiO₂ between them on each side. The channel's two faces have 24 Si–O and 4 Si–H bonds, and 2 Si–Si between their own atoms. The film has just enough oxygen to close every shell. The learned potentials NEP89 and PET-MAD melted the film and cooled it over about 160 ps, with restraints that kept the faces' chosen bonds, the layers and a small dipole, and kept it from crystallising. It was chosen from several such quenches for a clean gap and a weak field in the channel, in r²SCAN. r²SCAN made and undid 24 defects in it, to let it settle, and relaxed its atoms and its period. A real interface has many local structures, and this is only one model.", "method": "XPS binding energies by ΔSCF in VASP 6.6.1, with plane waves to 420 eV and PAW potentials, in the screened hybrid HSE06, the meta-GGA r²SCAN and the GGA PBEsol, each self-consistent. A binding energy is the total energy with one core electron taken from one atom, less the ground state's, with the atoms held. The valence electrons relax about the hole. The hole is spherical and has no spin, and the other core electrons are frozen, so there are no multiplets, spin–orbit splittings, satellites or widths. The structures were relaxed beforehand in our DFT code's HSE06. The runs have the one k-point (¼, ¼, ¼). The electron leaves the cell, and the hole's periodic images are removed by this study's own solution of Komsa and Pasquarello's model, with the layers' calculated optical permittivities. That leaves a lone hole at its nearest interface, with the thick layer on each side going on for ever, and with any layer of under 8.5 Å between them as it is. No layer has free carriers. The defect has the lowest form that a search found near its site, from starts that were built by rule or proposed by learned potentials. It's named as it was built, and its bonds show what it became. Only a few of the added and near atoms have a hole. Most near ones were picked for a bond to an added atom or for the largest change of their potential in our DFT code, so they aren't typical. Each charge has the spin that a search for lower electronic states found in our DFT code, and keeps it with the hole. Of the charges that stayed at the defect, those given are up to three that HSE06 has lowest as the Fermi level crosses the gap of Si, with the one at its top, and the neutral one of a bare O vacancy. None under −4 was tried, and those over +4 only for some impurities and added protons. The defect's own images are removed by that model too, with static permittivities, and its cell is lined up with the clean stack at the far atoms. The PAW files are As_GW, H, Hf_sv_GW, O and Si_GW. VASP's warning from BRMIX comes once, as a charged cell's run starts from neutral atoms' densities, and is harmless there. Where mixing didn't settle, a run went on by direct minimisation, and any error from FEXCP is that first try's.", "known_errors": "Against measurements, this study's HSE06 values (r²SCAN's at metals) were off on average by 0.32 eV (28.4%) in 55 shifts of atoms at interfaces or defects (with the right sign in 50 of the 51 of 0.3 eV or more), 0.33 eV (12.1%) in 16 shifts between layers (with the right sign in 16 of the 16 of 0.3 eV or more) and 0.42 eV (42% of a typical shift of 1 eV) in 38 lines counted from another element's or from a metal's Fermi level. Our marks are 25% with nine right signs in ten for each of the first two groups, and 0.5 eV for the third. By those, the first misses. Without GeO₂'s values, whose miss led us to change Ge's PAW file, the first group was 0.29 eV (26.6%) off, and the first misses. 49 more measured values have no calculated one. A measured peak's assignment to a bonding is itself often inferred, and some were measured on another shell, as Ga's and Ge's 3d. Of the shifts in the first two groups, As's 2 were 0.53 eV (54%) off; Si's 36 were 0.20 eV (10.8%) off; O's 12 were 0.50 eV (32.1%) off. As a test of the frozen core, HSE06's shifts between gas molecules were set against all-electron ΔSCF in PySCF: As 3d was, in one shift, 0.16 eV (4%) too large; Si 2p was, on average over 5 shifts, 0.26 eV (12%) too large; O 1s was, on average over 15 shifts, 0.02 eV (1%) off. In r²SCAN, a cell of twice the area moved six shifts in three clean stacks by up to 0.04 eV (4% of a shift of 1 eV), and a 4 × 4 mesh of k-points by up to 0.01. A shift between two layers includes this model's interface dipole. Its error can only be judged from the band offsets, which have the functional's own error too. In our DFT code's HSE06 its barrier for holes from Si into amorphous SiO₂, as a mean over its interfaces, is 0.61 eV (14%) under the median of 4 laboratories' measurements. In our DFT code's HSE06 its barrier for holes from amorphous HfO₂ into amorphous SiO₂, as a mean over its interfaces, is 0.54 eV (53%) under the median of 2 laboratories' measurements. Over this study's defects the size checks average 0.02, 0.03 and 0.07 eV at charges 0, ±1 and ±2 (about 9, 3 and 6% of the initial-state changes), though far-reaching forms have none. At ±3 and ±4, where few have one, the correction for the defect's images averages 0.4 eV (25%). No higher charge has one, so those are the least sure. ", "notes": ["A hole and its periodic images can pull an empty level under the filled ones, and the lowest state then has electrons in that level, which sudden photoemission need not put there. Where that happened or was likely, or the run didn't settle, the value is instead that of the state which direct minimisation reaches from the ground state's orbitals, with no empty bands, of which VASP warns. That is so in PBEsol for O212 in the clean stack and O142 in the clean stack, and in r²SCAN and PBEsol for O247 in the clean stack."], "conventions": "A shift is positive where the binding energy is higher, and counts from a layer's mean line in the clean stack: Si 2p from that of the Si and O 1s from that of the amorphous SiO₂ between interfaces 1 and 2. A mean line is that of the layer's regular inner atoms, with their mean initial state and the mean screening of up to three of them. A shift's initial-state part is that of the core's Kohn–Sham level in the ground state, and its final-state part is the rest, which comes from how the hole is screened. Each binding energy is calculated as a difference from the same line in a gas, and put on an absolute scale by the measured Si 2p at 107.3 eV in SiH₄ (as given in Ozaki, arXiv:1607.05544, 2016) and O 1s at 539.9 eV in H₂O (as given in Huang, J. Chem. Theory Comput., 20, 7990, 2024). A shift uses no measured value. The valence edge of Si is its bulk's, at the layer's middle in the clean stack, in each functional's own bands, and a crystal's includes spin–orbit coupling. Its distance from this cell's last filled level is our DFT code's, with r²SCAN's for PBEsol. A measurement from the Fermi level is higher by that level's height over the edge. An IAO charge is an atom's charge in our DFT code's intrinsic atomic orbitals, in HSE06, without the hole. Atoms keep their numbers in the clean stack. A depth counts from the plane that divides two layers, which an interface's own atoms can lie on either side of. Interface 1 is the upper (001) face of Si under SiO₂. Interface 2 is the first interface of SiO₂ with HfO₂. Interface 3 is the second interface of SiO₂ with HfO₂. Interface 4 is the lower (001) face of Si under SiO₂. Added atoms follow the last. A change is an atom's binding energy with the defect, less its own in the clean stack. Places in Å count from the defect's centre, with z across the layers.", "mean_lines_of_the_clean_stack": [{"line": "Si 2p", "layer": "Si", "inner_atoms": 64, "of_which_a_hole_counts_in_the_mean": 1, "shift_eV": "the zero", "Si 2p binding energy from the valence edge of Si, eV": {"HSE06": 99.13, "r²SCAN": 99.28, "PBEsol": 99.59}, "standard_deviation_of_their_initial_state_shifts_in_PBEsol_eV": 0.07, "slope_of_the_layer's_initial_state_shifts_along_z_in_PBEsol_eV_per_nm": 0.03, "part of the line that is screening by the other layers, in the continuum model, eV": 0.02}, {"line": "Si 2p", "layer": "amorphous SiO₂ between interfaces 1 and 2", "inner_atoms": 9, "of_which_a_hole_counts_in_the_mean": 3, "shift_eV": {"HSE06": 3.74, "r²SCAN": 3.83, "PBEsol": 3.45}, "Si 2p binding energy from the valence edge of Si, eV": {"HSE06": 102.87, "r²SCAN": 103.11, "PBEsol": 103.04}, "standard_deviation_of_their_initial_state_shifts_in_PBEsol_eV": 0.21, "slope_of_the_layer's_initial_state_shifts_along_z_in_PBEsol_eV_per_nm": -0.34, "part of the line that is screening by the other layers, in the continuum model, eV": -0.54}, {"line": "O 1s", "layer": "amorphous SiO₂ between interfaces 1 and 2", "inner_atoms": 14, "of_which_a_hole_counts_in_the_mean": 3, "shift_eV": "the zero", "O 1s binding energy from the valence edge of Si, eV": {"HSE06": 531.96, "r²SCAN": 532.28, "PBEsol": 532.44}, "standard_deviation_of_their_initial_state_shifts_in_PBEsol_eV": 0.16, "slope_of_the_layer's_initial_state_shifts_along_z_in_PBEsol_eV_per_nm": -0.34, "part of the line that is screening by the other layers, in the continuum model, eV": -0.54}, {"line": "O 1s", "layer": "amorphous HfO₂", "inner_atoms": 27, "of_which_a_hole_counts_in_the_mean": 3, "shift_eV": {"HSE06": -1.33, "r²SCAN": -1.4, "PBEsol": -1.32}, "O 1s binding energy from the valence edge of Si, eV": {"HSE06": 530.63, "r²SCAN": 530.88, "PBEsol": 531.12}, "standard_deviation_of_their_initial_state_shifts_in_PBEsol_eV": 0.23, "slope_of_the_layer's_initial_state_shifts_along_z_in_PBEsol_eV_per_nm": 0.02, "part of the line that is screening by the other layers, in the continuum model, eV": 0.01}, {"line": "Si 2p", "layer": "amorphous SiO₂ between interfaces 3 and 4", "inner_atoms": 8, "of_which_a_hole_counts_in_the_mean": 3, "shift_eV": {"HSE06": 3.92, "r²SCAN": 4.01, "PBEsol": 3.61}, "Si 2p binding energy from the valence edge of Si, eV": {"HSE06": 103.06, "r²SCAN": 103.29, "PBEsol": 103.2}, "standard_deviation_of_their_initial_state_shifts_in_PBEsol_eV": 0.54, "slope_of_the_layer's_initial_state_shifts_along_z_in_PBEsol_eV_per_nm": -0.11, "part of the line that is screening by the other layers, in the continuum model, eV": -0.56}, {"line": "O 1s", "layer": "amorphous SiO₂ between interfaces 3 and 4", "inner_atoms": 16, "of_which_a_hole_counts_in_the_mean": 3, "shift_eV": {"HSE06": 0.06, "r²SCAN": 0.05, "PBEsol": 0.03}, "O 1s binding energy from the valence edge of Si, eV": {"HSE06": 532.02, "r²SCAN": 532.33, "PBEsol": 532.47}, "standard_deviation_of_their_initial_state_shifts_in_PBEsol_eV": 0.33, "slope_of_the_layer's_initial_state_shifts_along_z_in_PBEsol_eV_per_nm": -0.11, "part of the line that is screening by the other layers, in the continuum model, eV": -0.53}], "the_same_atoms_in_the_clean_stack": [{"atom": "Si81", "place": "2.0 Å into the Si from interface 1", "bonds_angstrom": {"Si91": 2.312, "Si90": 2.314, "Si73": 2.322, "Si76": 2.335}, "iao_charge": -0.17, "Si 2p shift, eV": {"HSE06": -0.43, "r²SCAN": -0.42, "PBEsol": -0.39}, "parts_of_PBEsol's_shift_eV": {"initial_state": -0.56, "final_state": 0.17}}, {"atom": "O97", "place": "0.1 Å into the Si from interface 1", "bonds_angstrom": {"Si94": 1.648, "Si91": 1.66}, "bond_angles_degrees": [142], "iao_charge": -0.89, "O 1s shift, eV": {"HSE06": -1.02, "r²SCAN": -0.99, "PBEsol": -0.99}, "parts_of_PBEsol's_shift_eV": {"initial_state": 0.06, "final_state": -1.05}}], "with_the_defect": [{"charge": "0", "net_spin_moment_mu_B": 0, "Fermi levels at which our DFT code's HSE06 has it lowest of the charges that stayed at the defect, in eV over the valence edge of Si where that layer comes nearest, in a gap of 1.13 eV": [0.0, 1.13], "place": "0.5 Å into the Si from interface 1", "new_bonds_angstrom": {"Si81–As290": 2.38, "Si88–As290": 2.39, "O97–As290": 1.83}, "atoms_with_a_hole": [{"atom": "As290", "which": "added", "place": "0.5 Å into the Si from interface 1", "bonds_angstrom": {"O97": 1.828, "Si81": 2.377, "Si88": 2.391}, "bond_angles_degrees": [98, 100, 105], "iao_charge": 0.37, "As 3d binding energy from the valence edge of Si, less that of gaseous AsH₃ from the vacuum, eV": {"HSE06": -7.34, "r²SCAN": -7.19, "PBEsol": -7.02}}, {"atom": "Si81", "which": "bonded to the added As", "place": "2.0 Å into the Si from interface 1", "bonds_angstrom": {"Si73": 2.318, "Si90": 2.327, "Si76": 2.341, "As290": 2.377}, "iao_charge": -0.06, "Si 2p shift, eV": {"HSE06": -0.14, "r²SCAN": -0.14, "PBEsol": -0.15}, "parts_of_PBEsol's_shift_eV": {"initial_state": -0.24, "final_state": 0.09}, "change_eV": {"HSE06": 0.28, "r²SCAN": 0.28, "PBEsol": 0.25}, "parts_of_PBEsol's_change_eV": {"initial_state": 0.32, "final_state": -0.07}}, {"atom": "O97", "which": "bonded to the added As", "place": "at interface 1", "bonds_angstrom": {"Si94": 1.636, "As290": 1.828}, "bond_angles_degrees": [147], "iao_charge": -0.86, "O 1s shift, eV": {"HSE06": -1.56, "r²SCAN": -1.53, "PBEsol": -1.49}, "parts_of_PBEsol's_shift_eV": {"initial_state": -0.03, "final_state": -1.46}, "change_eV": {"HSE06": -0.54, "r²SCAN": -0.54, "PBEsol": -0.51}, "parts_of_PBEsol's_change_eV": {"initial_state": -0.09, "final_state": -0.42}}], "near_atoms_angstrom": {"As290": [0.0, 0.0, 0.0], "O97": [-1.27, -1.24, 0.45], "Si81": [1.27, -1.28, -1.55], "Si88": [-1.36, 1.43, -1.35], "O129": [-1.06, 0.59, 2.75], "O272": [0.85, -1.34, 2.83], "Si94": [-2.36, -2.34, -0.07], "Si217": [-0.61, -0.83, 3.4], "O101": [2.81, -1.99, 1.14], "Si90": [2.39, -2.8, -0.2], "Si96": [-2.84, 2.49, 0.2], "Si76": [2.74, 0.18, -2.64], "Si80": [-2.77, 0.11, -2.69], "Si175": [-1.31, 2.18, 2.94], "O107": [-2.18, 2.75, 1.68], "Si75": [0.0, 2.83, -2.68], "Si73": [-0.07, -2.68, -2.83]}, "PBEsol's initial-state changes of the near atoms' lines, with no hole, eV": {"O97 1s": -0.09, "Si81 2p": 0.32, "Si88 2p": 0.29, "O129 1s": -0.01, "O272 1s": -0.02, "Si94 2p": -0.11, "Si217 2p": -0.02, "O101 1s": 0.01, "Si90 2p": 0.01, "Si96 2p": 0.01, "Si76 2p": 0.03, "Si80 2p": -0.01, "Si175 2p": 0.0, "O107 1s": 0.01, "Si75 2p": 0.02, "Si73 2p": 0.01}}], "agreement_of_the_functionals_on_the_changes": {"margin": 0.1, "all methods": {"on_each_atom's_sign": {"agree": 2, "disagree": 0}, "on_each_pair's_order": {"agree": 1, "disagree": 0}}, "r²SCAN against HSE06": {"on_each_atom's_sign": {"agree": 2, "disagree": 0}, "on_each_pair's_order": {"agree": 1, "disagree": 0}, "mean_difference": 0.0, "mean_absolute_difference_as_percent_of_the_mean_size": 0.0, "mean_absolute_difference_in_changes_between_atoms_as_percent_of_their_mean_size": 0.0}, "PBEsol against HSE06": {"on_each_atom's_sign": {"agree": 2, "disagree": 0}, "on_each_pair's_order": {"agree": 1, "disagree": 0}, "mean_difference": 0.0, "mean_absolute_difference_as_percent_of_the_mean_size": 7.3, "mean_absolute_difference_in_changes_between_atoms_as_percent_of_their_mean_size": 7.3}}, "median minutes for one hole on 32 CPUs, with each functional starting from the last one's orbitals": {"PBEsol": 8.8, "r²SCAN": 9.7, "HSE06": 67.1}, "run_times": ["single points of the ground state in VASP, in PBEsol, then r²SCAN, then HSE06, 2 runs (288 to 289 atoms): 4,822 to 5,160 s each on 32 vCPUs (AMD EPYC).", "single points with a core hole in VASP, in PBEsol, then r²SCAN, then HSE06, 21 runs (288 to 289 atoms): 3,397 to 15,198 s each on 32 vCPUs (AMD EPYC, Intel Xeon).", "single points with a core hole and no empty bands in VASP, from PBEsol's ground state, in PBEsol, 2 runs (289 atoms): 445 to 463 s each on 32 vCPUs (AMD EPYC).", "single points with a core hole and no empty bands in VASP, from PBEsol's ground state, in PBEsol, then r²SCAN (289 atoms): 1,082 s on 32 vCPUs (AMD EPYC)."]}